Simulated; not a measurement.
{"formula": "BP", "space_group": "F-43m", "property": "a dopant's or impurity's charge states, levels and formation energy", "of": {"defect": "Sn on P's site"}, "series": ["Guests on P's site in BP (F-43m)", "Sn on P's site in different crystals"], "results": {"r²SCAN": {"method": {"name": "r²SCAN supercell at one k-point, searched from several starting structures in PBEsol, corrected for its size, and set against HSE06's band edges, with the energies of the states that are stable or nearly so from a larger supercell of 128 atoms at four k-points", "program": "VASP 6.6.1 for the supercells and the alignment of the band edges, and our DFT code for the host's permittivities, gap in HSE06 and competing phases, with our own scripts for the search, the relaxations and the size correction", "known_error": "As it's run here, 23 levels of single acceptors were 0.20 eV from measured ones on average, or 48% of their mean depth, and mostly too deep. It gave no value for 1 more, which may be the harder ones. The tests of the method as it's run here weren't blind: the calculation, and our rules for which values count, were refined after results on those cases had been seen, though nothing was fitted to them. With earlier builds and no larger supercell, a blind test missed our pass mark on 15 acceptors, whose depths were 0.20 eV from measured ones on average (75% of the mean depth), and mostly too large. Formation energies were checked only for 8 interstitial 3d metals in Si, and were 0.43 eV (16%) from measured ones on average, and mostly too low.", "formation_energies": "They are VASP's, all lowered by 0.05 eV, which is our DFT code's difference from it on single points at a charge of −1, each with its own elements. That is because VASP's PAW files here are lighter."}, "values": {"host_band_gap_in_HSE06_eV": 1.96, "stable_charges": [0, -1], "further_charges_may_be_stable": true, "transition_levels": [{"charges": "0/-1", "above_valence_band_eV": 0.69, "below_conduction_band_eV": 1.27}], "formation_energy_with_fermi_level_at_valence_band_top_eV": {"0": 3.33, "-1": 4.03}, "formation_energy_with_fermi_level_in_mid_gap_eV": 3.05, "growth_for_these_energies": {"favours_the_defect": "most", "chemical_potentials_from_elements_at_0_K_eV": {"Sn": 0.0, "P": -0.7}, "in_equilibrium_with": ["elemental Sn", "solid B₆P from the Materials Project"]}, "unpaired_electrons": {"0": 1, "-1": 0}, "capture_of_a_carrier": {"check_of_the_relaxation_energy": {"method": "r²SCAN in VASP, on its own structures, corrected for each cell's size", "in_the_first_supercell_at_one_k_point_eV": 0.14, "in_128_atoms_with_four_k_points_eV": 0.08, "note": "With those four the defect's level is a partly filled band, which can hide a real Jahn–Teller distortion, so that cell's value may itself be too low."}, "doubt": "In r²SCAN a larger supercell with four k-points makes the relaxation energy 43% lower. With those four the defect's level is a partly filled band, which can hide a real Jahn–Teller distortion, so that cell's value may itself be too low. Neither cell's value is known to be right. This capture's own is the first cell's, so it and the distance, Huang–Rhys factor, barrier and emission that go with it can't be trusted. The zero-phonon line doesn't depend on it.", "charge_before": 0, "captures": "electron", "zero_phonon_line_eV": 1.27, "relaxation_energy_eV": 0.14, "mean_phonon_energy_meV": 85, "huang_rhys_factor": null, "classical_barrier_to_nonradiative_capture_eV": null, "emission_peak_if_radiative_eV": null, "emission_width_at_300_K_eV": null}}, "bader_charges": {"method": "Bader's partition of r²SCAN's density in our DFT code, on VASP's structures and spins, in units of e. They are usually much smaller than formal charges.", "by_the_cell's_charge": {"0": {"guest": 0.77, "atom_that_it_replaces": -0.68, "nearest_neighbours": [{"element": "B", "count": 4, "mean_charge": 0.5, "in_the_perfect_crystal": 0.68}]}, "−1": {"guest": 0.76, "atom_that_it_replaces": -0.68, "nearest_neighbours": [{"element": "B", "count": 4, "mean_charge": 0.55, "in_the_perfect_crystal": 0.68}]}}}, "second_code": {"method": "Our DFT code repeated the stable states in r²SCAN as single points on VASP's structures and spins, with its own PAW files and its own energies of the elements. It then searched each for a lower electronic state, with the spin free and the atoms held. The structures, the band edges, any change in a larger supercell and any hydrogen-like estimate are taken from the first calculation, so those aren't checked.", "levels_above_valence_band": {"(0/−1)": {"VASP_eV": 0.69, "dft_eV": 0.67, "difference_as_percent_of_the_gap": -1.2}}, "formation_energy_from_the_elements_in_mid_gap": {"VASP_eV": 3.79, "dft_eV": 3.75, "difference_as_percent": -1.2}, "search_by_charge": {"0": "It found no state more than 0.05 eV lower.", "−1": "It found no state more than 0.05 eV lower."}}, "g0w0": {"method": "Our DFT code ran G₀W₀ from r²SCAN, without spin–orbit coupling, on the host's own cell, with a k-mesh of 5×5×5, and on the defect's closed shells, with the supercell's 54 sites and one k-point. A closed shell's quasiparticle gives the level with the atoms held, and our own code corrects that for the cell's size, taking its charge as a point. VASP's energy of the relaxation that follows is added where an electron leaves, and subtracted where one arrives. A level that takes several electrons at once is the mean of its steps. These levels weren't converged in the cell's size or checked against measurements, and a d or f level can depend strongly on the functional from which G₀W₀ starts.", "host's_gap_eV": 2.15, "levels": {"(0/−1)": {"r²SCAN's_level_as_percent_of_HSE06's_gap": 35, "G₀W₀'s_level_above_its_valence_band_eV": 0.55, "as_percent_of_its_gap": 26, "steps": [{"from_charge": -1, "to_charge": 0, "G₀W₀'s_level_with_the_atoms_held_eV": 0.6, "r²SCAN's_relaxation_energy_eV": 0.15, "change_in_a_larger_supercell_eV": -0.2}]}}}}, "HSE06": {"method": {"name": "HSE06 supercell at one k-point, with the atoms relaxed from where r²SCAN left them after a search in PBEsol, and corrected for its size, with r²SCAN's changes of energy in a larger supercell of 128 atoms at four k-points", "program": "Our DFT code, after the semilocal runs in VASP 6.6.1, with our own scripts for the search, the relaxations and the size correction", "known_error": "As it's run here, 22 levels of single acceptors were 0.12 eV from measured ones on average, or 29% of their mean depth. It gave no value for 2 more, which may be the harder ones. The tests of the method as it's run here weren't blind: the calculation, and our rules for which values count, were refined after results on those cases had been seen, though nothing was fitted to them."}, "values": {"host_band_gap_eV": 1.96, "stable_charges": [0, -1], "further_charges_may_be_stable": true, "transition_levels": [{"charges": "0/-1", "above_valence_band_eV": 0.46, "below_conduction_band_eV": 1.5}], "capture_of_a_carrier": {"check_of_the_relaxation_energy": {"method": "r²SCAN in VASP, on its own structures, corrected for each cell's size", "in_the_first_supercell_at_one_k_point_eV": 0.14, "in_128_atoms_with_four_k_points_eV": 0.08, "note": "With those four the defect's level is a partly filled band, which can hide a real Jahn–Teller distortion, so that cell's value may itself be too low."}, "doubt": "In r²SCAN a larger supercell with four k-points makes the relaxation energy 43% lower. With those four the defect's level is a partly filled band, which can hide a real Jahn–Teller distortion, so that cell's value may itself be too low. Neither cell's value is known to be right. This capture's own is the first cell's, so it and the distance, Huang–Rhys factor, barrier and emission that go with it can't be trusted. The zero-phonon line doesn't depend on it.", "charge_before": 0, "captures": "electron", "zero_phonon_line_eV": 1.5, "relaxation_energy_eV": 0.18, "mean_phonon_energy_meV": 84, "huang_rhys_factor": null, "classical_barrier_to_nonradiative_capture_eV": null, "emission_peak_if_radiative_eV": null, "emission_width_at_300_K_eV": null}}}, "DD-RSH-CAM": {"method": {"name": "DD-RSH-CAM supercell at one k-point, with the atoms relaxed from where r²SCAN left them after a search in PBEsol, and corrected for its size, with r²SCAN's changes of energy in a larger supercell of 128 atoms at four k-points", "program": "Our DFT code, after the semilocal runs in VASP 6.6.1, with our own scripts for the search, the relaxations and the size correction", "known_error": "As it's run here, 20 levels of single acceptors were 0.53 eV from measured ones on average, or 122% of their mean depth, and mostly too deep. We count that as a miss. It gave no value for 4 more, which may be the harder ones. The tests of the method as it's run here weren't blind: the calculation, and our rules for which values count, were refined after results on those cases had been seen, though nothing was fitted to them."}, "values": {"host_band_gap_eV": 1.95, "stable_charges": [0, -1], "further_charges_may_be_stable": true, "transition_levels": [{"charges": "0/-1", "above_valence_band_eV": 0.54, "below_conduction_band_eV": 1.41}]}}}, "formation_energy_from_the_elements_in_mid_gap": {"about": "The guest comes from its element at 0 K, and any atom that it replaces returns to its own, so no compound limits their chemical potentials. The Fermi level is in the middle of HSE06's gap, and each method has its own lowest charge there. The elements have r²SCAN's structures and magnetic orders in each method, but for weak moments and moves worth under 0.05 eV, and any change that r²SCAN found in a larger supercell is added in each. Unless it's noted otherwise, the r²SCAN and rev-vdW-DF2 values are VASP's, shifted by our DFT code's difference from it on single points in r²SCAN. The HSE06 value comes from the same code and supercells as its levels, with no dispersion forces. The rev-vdW-DF2 value comes from single points in VASP on r²SCAN's structures and spins, at each charge within 0.5 eV of the lowest in r²SCAN. HSE06's and rev-vdW-DF2's formation energies haven't been checked against measurements.", "r²SCAN": {"program": "VASP, shifted towards our DFT code", "charge": -1, "energy_eV": 3.75}, "HSE06": {"program": "our DFT code", "charge": -1, "energy_eV": 3.68, "by_charge_with_fermi_level_at_valence_band_top_eV": {"0": 4.2, "−1": 4.66}}, "rev-vdW-DF2": {"program": "VASP, shifted towards our DFT code", "charge": -1, "energy_eV": 3.54}, "agreement": {"on_the_sign": "they agree", "spread_eV": 0.21, "spread_as_percent_of_the_mean_size": 6}}, "explaining_quantities": {"about": "These are for the first supercell, and the charges that came out stable, except those whose energy is only an estimate. Each functional relaxes from the last one's structure, and stops once it's predicted to gain under 8 meV more (16 in r²SCAN, after its first step), so distances may be a few hundredths of an Å off its own minimum, or still the last one's. One k-point can split bonds that should be equal, by as much as 6% for a soft centre in a narrow gap, and so a splitting of that size doesn't show a real distortion. A guest's move off its site may be false too. Orbitals are Kohn–Sham ones at the supercell's one k-point, which misses the band edges, and count from that functional's own valence-band top with no correction for the cell's charge, so they aren't transition levels. The nearest atoms needn't all be bonded.", "host_band_edges_on_r²SCAN's_structure_with_the_mean_potentials_aligned": {"r²SCAN": {"valence_band_top_eV": 0.0, "conduction_band_bottom_eV": 1.44}, "HSE06": {"valence_band_top_eV": -0.38, "conduction_band_bottom_eV": 1.58}}, "host_static_permittivity_in_r²SCAN_principal_values": [8.8, 8.8, 8.8], "r²SCAN": {"moments_and_shares": "within VASP's atomic spheres", "nearest_atoms_of_the_replaced_atom_Å": {"B": [1.96, 1.96, 1.97, 1.97]}, "by_charge": {"0": {"no_atom_moved_in_this_functional": true, "nearest_atoms_Å": {"B": [2.15, 2.15, 2.2, 2.2]}, "guest_off_its_site_Å": 0.03, "largest_move_of_a_host_atom_Å": 0.22, "the_cell's_moment_μB": 1, "moment_on_the_guest_μB": 0.12, "highest_filled_orbital": {"eV": 0.06, "percent_on_the_guest": 14}, "lowest_empty_orbital": {"eV": 0.44, "percent_on_the_guest": 20}}, "-1": {"nearest_atoms_Å": {"B": [2.14, 2.14, 2.15, 2.15]}, "guest_off_its_site_Å": 0.01, "largest_move_of_a_host_atom_Å": 0.18, "the_cell's_moment_μB": 0, "highest_filled_orbital": {"eV": 0.19, "percent_on_the_guest": 18}, "lowest_empty_orbital": {"eV": 2.04, "percent_on_the_guest": 2}}}}, "HSE06": {"moments_and_shares": "Hirshfeld's and Voronoi's, in our DFT code", "nearest_atoms_of_the_replaced_atom_Å": {"B": [1.96, 1.96, 1.97, 1.97]}, "by_charge": {"+1": {"is_settled": false, "nearest_atoms_Å": {"B": [2.12, 2.13, 2.26, 2.26]}, "guest_off_its_site_Å": 0.06, "largest_move_of_a_host_atom_Å": 0.27, "the_cell's_moment_μB": 0, "highest_filled_orbital": {"eV": -0.42, "percent_on_the_guest": 14}, "lowest_empty_orbital": {"eV": 0.71, "percent_on_the_guest": 10}}, "0": {"nearest_atoms_Å": {"B": [2.14, 2.14, 2.21, 2.21]}, "guest_off_its_site_Å": 0.04, "largest_move_of_a_host_atom_Å": 0.22, "the_cell's_moment_μB": 1, "moment_on_the_guest_μB": 0.16, "highest_filled_orbital": {"eV": 0.0, "percent_on_the_guest": 7}, "lowest_empty_orbital": {"eV": 0.84, "percent_on_the_guest": 12}}, "-1": {"nearest_atoms_Å": {"B": [2.15, 2.15, 2.16, 2.16]}, "guest_off_its_site_Å": 0.0, "largest_move_of_a_host_atom_Å": 0.2, "the_cell's_moment_μB": 0, "highest_filled_orbital": {"eV": 0.17, "percent_on_the_guest": 10}, "lowest_empty_orbital": {"eV": 2.56, "percent_on_the_guest": 1}}}}, "DD-RSH-CAM": {"moments_and_shares": "Hirshfeld's and Voronoi's, in our DFT code", "nearest_atoms_of_the_replaced_atom_Å": {"B": [1.96, 1.96, 1.97, 1.97]}, "by_charge": {"+1": {"is_settled": false, "nearest_atoms_Å": {"B": [2.13, 2.13, 2.26, 2.26]}, "guest_off_its_site_Å": 0.05, "largest_move_of_a_host_atom_Å": 0.27, "the_cell's_moment_μB": 0, "highest_filled_orbital": {"eV": -0.39, "percent_on_the_guest": 14}, "lowest_empty_orbital": {"eV": 0.85, "percent_on_the_guest": 10}}, "0": {"no_atom_moved_in_this_functional": true, "nearest_atoms_Å": {"B": [2.15, 2.15, 2.2, 2.2]}, "guest_off_its_site_Å": 0.03, "largest_move_of_a_host_atom_Å": 0.22, "the_cell's_moment_μB": 1, "moment_on_the_guest_μB": 0.15, "highest_filled_orbital": {"eV": 0.01, "percent_on_the_guest": 7}, "lowest_empty_orbital": {"eV": 0.92, "percent_on_the_guest": 12}}, "-1": {"nearest_atoms_Å": {"B": [2.15, 2.15, 2.16, 2.16]}, "guest_off_its_site_Å": 0.01, "largest_move_of_a_host_atom_Å": 0.2, "the_cell's_moment_μB": 0, "highest_filled_orbital": {"eV": 0.16, "percent_on_the_guest": 10}, "lowest_empty_orbital": {"eV": 2.54, "percent_on_the_guest": 1}}}}}, "structure": {"host": {"relaxed_in": "r²SCAN", "relaxed_by": "our DFT code", "cell": {"a": 4.536}, "sites": [["B", "4a", 0, 0, 0], ["P", "4c", 0.25, 0.25, 0.25]], "starting_structure": "a measured one from the Crystallography Open Database"}, "defect_in_r²SCAN": {"supercell_vectors_Å": [[-6.804, 0.0, 6.804], [0.0, 6.804, 6.804], [-6.804, 6.804, 0.0]], "the_16_nearest_atoms_from_the_guest_by_charge_Å": {"0": [["B", -1.25, 1.25, 1.22], ["B", 1.25, -1.26, 1.22], ["B", 1.25, 1.25, -1.31], ["B", -1.25, -1.25, -1.31], ["P", -0.02, 2.28, 2.26], ["P", 2.28, -0.02, 2.26], ["P", -2.28, 0.02, 2.26], ["P", 0.02, -2.28, 2.26], ["P", 2.27, 2.27, -0.02], ["P", -2.27, -2.28, -0.02], ["P", -2.28, 2.28, -0.01], ["P", 2.28, -2.28, -0.01], ["P", 0.0, 2.28, -2.31], ["P", 2.28, 0.0, -2.31], ["P", -2.28, -0.01, -2.31], ["P", 0.0, -2.29, -2.31]], "-1": [["B", -1.23, -1.23, -1.24], ["B", 1.23, 1.23, -1.24], ["B", -1.24, 1.24, 1.24], ["B", 1.24, -1.24, 1.24], ["P", -0.03, 2.28, 2.27], ["P", 0.02, -2.28, 2.27], ["P", 2.27, -2.28, 0.01], ["P", -2.28, 0.03, 2.27], ["P", 2.28, -0.02, 2.27], ["P", -2.28, 2.28, 0.02], ["P", 2.28, 2.28, -0.03], ["P", -0.02, -2.28, -2.28], ["P", -2.28, -2.28, -0.03], ["P", -2.28, -0.02, -2.29], ["P", 2.28, 0.02, -2.29], ["P", 0.02, 2.28, -2.29]]}}}, "notes": {"on all the methods": ["Charges from +1 to −1 were calculated, in a supercell of 54 atoms whose images lie 9.6 Å apart. There, at one mean-value k-point, away from Γ, VASP relaxed 21 defect structures with PBEsol, and then, with r²SCAN, the best at each charge that the defect held. A relaxation stops, often at its first step in the second functional, once it is predicted to gain under 4 meV more in the first or 8 meV in the second (16 after its first step), and that gain is counted. One that runs out of steps may have up to 50 meV left. The size correction (after Kumagai and Oba) uses a static permittivity of 8.8. Of the structures in PBEsol, 12 began from random distortions, at charges of +1, 0 and −1. Where PBEsol left other forms near the best there, the lowest few were relaxed in r²SCAN too. That stage found no clearly lower state that is counted.", "Only the nearest neighbours are listed, so longer bonds may be left out.", "Every value leaves out spin–orbit coupling, which in r²SCAN hardly changes the host's gap.", "The host was relaxed with its symmetry kept. On a coarser k-mesh that both codes took, VASP's gap with the supercell's PAW files differs from our DFT code's in HSE06 by −0.009 eV (−0.5%), and in DD-RSH-CAM by +0.012 eV (+0.6%).", "DD-RSH-CAM's share of exact exchange comes from the electronic permittivity in r²SCAN, and wasn't made self-consistent. Fitted to the screening in the random-phase approximation on r²SCAN's bands, its inverse range is 1.42 Å⁻¹.", "The search can still miss a lower structure. In 91 settled defects of a random sample, twelve further random starting structures at each charge that they held lowered the least energy at some Fermi level by over 0.1 eV in 11, in r²SCAN's first supercell. The median of those falls was 0.4 eV (17% of the gap), and the largest 1.9 eV. Counting unstable charges too, 27 of 424 states fell by over 0.1 eV. This record's values include no such further random structures.", "To scale any error here, 0.1 eV is 5.1% of this crystal's gap in HSE06. The tests and other runs of ours that the methods' notes cite mostly used earlier builds of the programs."], "on r²SCAN": ["Aligned by the mean electrostatic potential, HSE06's valence-band top lies 0.38 eV below r²SCAN's, and its conduction-band bottom 0.14 eV above r²SCAN's, whose gap is 1.44 eV with the supercell's settings. Unless it is said below, a deep level stays put while those edges move, so its depth changes by that edge's shift.", "With r²SCAN, VASP also relaxed the states that are stable or nearly so in a larger supercell, of 128 atoms whose images lie 12.8 Å apart, and corrected them likewise. That changed their energies by +0.03 eV at 0 and −0.16 eV at −1. In that cell they and the perfect crystal were last relaxed with four k-points in place of one, which by itself changed their energies by up to 0.08 eV. The results include those changes, while the structures and the relaxation that follows a capture are the first cell's. Any other charge takes the change of the nearest one that was repeated. Counting from the valence-band top, the first cell alone gave (0/−1) at 0.89 eV. A still larger cell might move (0/−1) and the formation energy by up to as much again, either way.", "It isn't clear whether one of its orbitals shifts with a band edge from r²SCAN to HSE06, which leaves its donor level (between 1.57 and 1.96 eV below the conduction-band bottom) unsettled.", "At a charge of −1, it has 4 B at 2.14 Å, where P had 4 B at 1.96 Å. At a charge of 0, with one unpaired electron and 57% of the atoms' spin on one Sn and three B, it has 4 B at 2.15 to 2.20 Å, where P had 4 B at 1.96 Å.", "At a charge of 0 the defect can capture an electron from the conduction-band bottom, which frees 1.27 eV. The atoms then move, by 0.6 amu^½ Å in mass-weighted distance, and give 0.14 eV to phonons. By the forces that set off that motion, the phonons' mean energy is 85 meV. Any error in HSE06's gap passes into these energies. In our tests of an earlier version of this method in GaN, emission peaks were 0.15 to 0.9 eV too low, or 4 to 26% of its gap. In r²SCAN a larger supercell with four k-points makes the relaxation energy 43% lower. With those four the defect's level is a partly filled band, which can hide a real Jahn–Teller distortion, so that cell's value may itself be too low. Neither cell's value is known to be right. This capture's own is the first cell's, so it and the distance, Huang–Rhys factor, barrier and emission that go with it can't be trusted. The zero-phonon line doesn't depend on it.", "These further numbers aren't settled. At a charge of 0 the search for a trapped hole found one that is bound by 0.81 eV, but only 21% of it lies on its leading atom. The distortion that traps the hole costs 0.19 eV, so that its light would peak at 0.96 eV.", "These numbers aren't settled, and are only for information. With the Fermi level at the valence-band top, the formation energy came out at 3.71 eV at a charge of +1.", "The chemical potentials rest on energies at 0 K in r²SCAN, by our DFT code, of the elements, the host and any competing phases, each relaxed within its symmetry and searched for lower magnetic states in small cells. Those phases were picked from lists of known and predicted crystals by earlier calculations and learned potentials' estimates, so one may have been missed. Unmeasured cells that seem to be only the host with a little of the guest weren't counted."], "on HSE06": ["Our DFT code then relaxed the perfect cell and three of the defect's structures in HSE06, on the same lattice. The perfect cell's atoms hardly moved. The valence-band top is the perfect cell's highest level, moved by HSE06's step from its k-point to the true top, and the gap of 2.0 eV is HSE06's by our DFT code.", "A charge of +1 isn't counted, since its last carriers may belong to the host, and stay near the defect only in so small a cell. But it may be a real state of the defect.", "At each structure's end our DFT code searched for a lower electronic state, with the net spin free. The atoms were held in that search, so it can miss a state that is lower only once they have moved. For the states that count it found none more than 0.03 eV lower.", "With r²SCAN, VASP also relaxed the states that are stable or nearly so in a larger supercell, of 128 atoms whose images lie 12.8 Å apart, and corrected them likewise. That changed their energies by +0.03 eV at 0 and −0.16 eV at −1. In that cell they and the perfect crystal were last relaxed with four k-points in place of one, which by itself changed their energies by up to 0.08 eV. HSE06 wasn't run in that cell, and its energies at those charges are given the same changes. A still larger cell might move a level by up to as much again, either way. Any other charge takes the change of the nearest one that was repeated.", "As the Fermi level rises through the gap, the defect's charge seems to go from +1 to 0, then −1. (+1/0) isn't settled, and came out 0.15 eV above the valence-band top and 1.81 eV below the conduction-band bottom. (0/−1) lies 0.46 eV above the valence-band top and 1.50 eV below the conduction-band bottom.", "Counting from the valence-band top, the study from r²SCAN's energies, in the same gap, has (0/−1) at 0.69 eV.", "At a charge of −1, it has 4 B at 2.16 Å, where P had 4 B at 1.96 Å. At a charge of 0, with one unpaired electron and 61% of the atoms' spin on one Sn, three B and two P, it has 4 B at 2.14 to 2.21 Å, where P had 4 B at 1.96 Å. At a charge of +1, it has 4 B at 2.12 to 2.26 Å, where P had 4 B at 1.96 Å.", "The defect's own relaxation in HSE06 gained 0.01 eV at +1, 0.00 eV at 0 and 0.01 eV at −1.", "At a charge of 0 the defect can capture an electron from the conduction-band bottom, which frees 1.50 eV. The atoms then move, by 0.6 amu^½ Å in mass-weighted distance, and give 0.18 eV to phonons. By the forces that set off that motion, the phonons' mean energy is 84 meV. Any error in HSE06's gap passes into these energies. This hybrid's light, as it's calculated here, wasn't checked against measurement. In r²SCAN a larger supercell with four k-points makes the relaxation energy 43% lower. With those four the defect's level is a partly filled band, which can hide a real Jahn–Teller distortion, so that cell's value may itself be too low. Neither cell's value is known to be right. This capture's own is the first cell's, so it and the distance, Huang–Rhys factor, barrier and emission that go with it can't be trusted. The zero-phonon line doesn't depend on it."], "on DD-RSH-CAM": ["Our DFT code then relaxed the perfect cell and three of the defect's structures in DD-RSH-CAM, on the same lattice. The perfect cell's atoms hardly moved. The valence-band top is the perfect cell's highest level, moved by DD-RSH-CAM's step from its k-point to the true top, and the gap of 2.0 eV is DD-RSH-CAM's by our DFT code. DD-RSH-CAM's share of exact exchange falls from 100% at short range to 11% at long range, which is the inverse of the crystal's electronic permittivity, and is half way between at 0.3 Å.", "A charge of +1 isn't counted, since its last carriers may belong to the host, and stay near the defect only in so small a cell. But it may be a real state of the defect.", "At each structure's end our DFT code searched for a lower electronic state, with the net spin free. The atoms were held in that search, so it can miss a state that is lower only once they have moved. For the states that count it found none more than 0.03 eV lower.", "With r²SCAN, VASP also relaxed the states that are stable or nearly so in a larger supercell, of 128 atoms whose images lie 12.8 Å apart, and corrected them likewise. That changed their energies by +0.03 eV at 0 and −0.16 eV at −1. In that cell they and the perfect crystal were last relaxed with four k-points in place of one, which by itself changed their energies by up to 0.08 eV. DD-RSH-CAM wasn't run in that cell, and its energies at those charges are given the same changes. A still larger cell might move a level by up to as much again, either way. Any other charge takes the change of the nearest one that was repeated.", "Counting from the valence-band top, the study from r²SCAN's energies, in HSE06's gap of 2.0 eV, has (0/−1) at 0.69 eV. That puts (0/−1) 1.27 eV below HSE06's conduction-band bottom.", "At a charge of −1, it has 4 B at 2.15 Å, where P had 4 B at 1.96 Å. At a charge of 0, with one unpaired electron and 59% of the atoms' spin on one Sn, three B and two P, it has 4 B at 2.15 to 2.20 Å, where P had 4 B at 1.96 Å. At a charge of +1, it has 4 B at 2.13 to 2.26 Å, where P had 4 B at 1.96 Å.", "The defect's own relaxation in DD-RSH-CAM gained 0.01 eV at +1, 0.00 eV at 0 and 0.01 eV at −1.", "The atoms then move, by 0.5 amu^½ Å in mass-weighted distance, and give 0.14 eV to phonons. By the forces that set off that motion, the phonons' mean energy is 87 meV. Any error in DD-RSH-CAM's gap passes into these energies. This hybrid's light, as it's calculated here, wasn't checked against measurement. In r²SCAN a larger supercell with four k-points makes the relaxation energy 43% lower. With those four the defect's level is a partly filled band, which can hide a real Jahn–Teller distortion, so that cell's value may itself be too low. Neither cell's value is known to be right. This capture's own is the first cell's, so it and the distance, Huang–Rhys factor, barrier and emission that go with it can't be trusted. The zero-phonon line doesn't depend on it."]}, "run_times": ["HSE06 single point, with a search for lower states, in our DFT code, 2 runs (54 atoms): 39 s each on 8 vCPUs (AMD EPYC, Intel Xeon).", "HSE06 relaxation, with a search for lower states, in our DFT code, 4 runs (54 atoms): 28 to 186 s each on 8 vCPUs (AMD EPYC, Intel Xeon).", "HSE06 band edges of the host in our DFT code (2 atoms): 4 s on 16 vCPUs (AMD EPYC).", "DD-RSH-CAM single point, with a search for lower states, in our DFT code, 2 runs (54 atoms): 32 to 41 s each on 8 vCPUs (AMD EPYC, Intel Xeon).", "DD-RSH-CAM relaxation, with a search for lower states, in our DFT code, 4 runs (54 atoms): 19 to 192 s each on 8 vCPUs (AMD EPYC, Intel Xeon).", "DD-RSH-CAM band edges of the host in our DFT code (2 atoms): 5 s on 16 vCPUs (AMD EPYC).", "HSE06 single point of a reference in our DFT code, 2 runs (2 to 4 atoms): 9 to 12 s each on 8 vCPUs (AMD EPYC).", "r²SCAN single point, with a search for lower states, in our DFT code, 3 runs (54 atoms): 16 to 50 s each on 8 vCPUs (AMD EPYC, Intel Xeon).", "r²SCAN single point of a reference in our DFT code, 2 runs (2 to 4 atoms): 2 to 6 s each on 8 vCPUs (AMD EPYC).", "G₀W₀ of the host in our DFT code (2 atoms): 12 s on 16 vCPUs (Intel Xeon).", "G₀W₀ of a doped supercell in our DFT code (54 atoms): 65 s on 16 vCPUs (Intel Xeon)."]}